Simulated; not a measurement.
{"what": "the Si 2p and O 1s XPS lines at a defect", "defect": "a vacancy of O", "place": "3.1 Å into the amorphous SiO₂ from interface 1, amorphous Hf₀.₅Zr₀.₅O₂ under amorphous SiO₂", "stack": "amorphous Hf₀.₅Zr₀.₅O₂ on amorphous SiO₂", "series": ["XPS lines: the vacancy at site 196 in a stack of amorphous HfO₂ on amorphous SiO₂, and in stacks of the same bonding, by the share of Zr among Hf and Zr"], "model": "The clean cell has 225 atoms and is 11.0 × 11.0 Å in the plane. It repeats 12 Å of amorphous Hf₀.₅Zr₀.₅O₂ and 12 Å of amorphous SiO₂, with no vacuum. The periodic stack has 12 Å of amorphous Hf₀.₅Zr₀.₅O₂ and 12 Å of amorphous SiO₂, with two abrupt interfaces and no hydrogen. Both glasses were melted and quenched together, with walls to keep their cations from mixing, on the learned potential NEP89, and then annealed on the learned potential PET-MAD, while a restraint kept the layers from polarising along the normal. This one was chosen from 12 that r²SCAN relaxed, by their energies, gaps, built-in fields and odd coordinations. It was made with Hf, of which Zr then replaced half. r²SCAN aged it by keeping whichever of 483 local disturbances lowered it, and relaxed its atoms and its period at a fixed area. It is one model of many possible local structures.", "method": "XPS binding energies by ΔSCF in VASP 6.6.1, with plane waves to 420 eV and PAW potentials, in the screened hybrid HSE06, the meta-GGA r²SCAN and the GGA PBEsol, each self-consistent. A binding energy is the total energy with one core electron taken from one atom, less the ground state's, with the atoms held. The valence electrons relax about the hole. The hole is spherical and has no spin, and the other core electrons are frozen, so there are no multiplets, spin–orbit splittings, satellites or widths. The structures were relaxed beforehand in our DFT code's HSE06. The runs have the one k-point (¼, ¼, ¼). The electron leaves the cell, and the hole's periodic images are removed by this study's own solution of Komsa and Pasquarello's model, with the layers' calculated optical permittivities. That leaves a lone hole at its nearest interface, with the thick layer on each side going on for ever, and with any layer of under 8.5 Å between them as it is. No layer has free carriers. The defect has the lowest form that a search found near its site, from starts that were built by rule or proposed by learned potentials. It's named as it was built, and its bonds show what it became. Only a few of the added and near atoms have a hole. Most near ones were picked for a bond to an added atom or for the largest change of their potential in our DFT code, so they aren't typical. Each charge has the spin that a search for lower electronic states found in our DFT code, and keeps it with the hole. Of the charges that stayed at the defect, those given are up to three that HSE06 has lowest as the Fermi level crosses the gap of amorphous Hf₀.₅Zr₀.₅O₂, with the one at its top, and the neutral one of a bare O vacancy. None under −4 was tried, and those over +4 only for some impurities and added protons. The defect's own images are removed by that model too, with static permittivities, and its cell is lined up with the clean stack at the far atoms. The PAW files are Hf_sv_GW, O, Si_GW and Zr_sv. VASP's warning from BRMIX comes once, as a charged cell's run starts from neutral atoms' densities, and is harmless there. Where mixing didn't settle, a run went on by direct minimisation, and any error from FEXCP is that first try's.", "known_errors": "Against measurements, this study's HSE06 values (r²SCAN's at metals) were off on average by 0.32 eV (28.4%) in 55 shifts of atoms at interfaces or defects (with the right sign in 50 of the 51 of 0.3 eV or more), 0.33 eV (12.1%) in 16 shifts between layers (with the right sign in 16 of the 16 of 0.3 eV or more) and 0.42 eV (42% of a typical shift of 1 eV) in 38 lines counted from another element's or from a metal's Fermi level. Our marks are 25% with nine right signs in ten for each of the first two groups, and 0.5 eV for the third. By those, the first misses. Without GeO₂'s values, whose miss led us to change Ge's PAW file, the first group was 0.29 eV (26.6%) off, and the first misses. 49 more measured values have no calculated one. A measured peak's assignment to a bonding is itself often inferred, and some were measured on another shell, as Ga's and Ge's 3d. Of the shifts in the first two groups, Si's 36 were 0.20 eV (10.8%) off; O's 12 were 0.50 eV (32.1%) off. As a test of the frozen core, HSE06's shifts between gas molecules were set against all-electron ΔSCF in PySCF: Si 2p was, on average over 5 shifts, 0.26 eV (12%) too large; O 1s was, on average over 15 shifts, 0.02 eV (1%) off. In r²SCAN, a cell of twice the area moved six shifts in three clean stacks by up to 0.04 eV (4% of a shift of 1 eV), and a 4 × 4 mesh of k-points by up to 0.01. A shift between two layers includes this model's interface dipole. Its error can only be judged from the band offsets, which have the functional's own error too. Over this study's defects the size checks average 0.02, 0.03 and 0.07 eV at charges 0, ±1 and ±2 (about 9, 3 and 6% of the initial-state changes), though far-reaching forms have none. At ±3 and ±4, where few have one, the correction for the defect's images averages 0.4 eV (25%). No higher charge has one, so those are the least sure. ", "notes": ["With the defect in charge +2, 6 bonds beyond the defect's own atoms have formed or broken, so the changes include a rearrangement of the stack.", "A hole and its periodic images can pull an empty level under the filled ones, and the lowest state then has electrons in that level, which sudden photoemission need not put there. Where that happened or was likely, or the run didn't settle, the value is instead that of the state which direct minimisation reaches from the ground state's orbitals, with no empty bands, of which VASP warns. That is so in r²SCAN and PBEsol for Si155 in charge +2."], "conventions": "A shift is positive where the binding energy is higher, and counts from a layer's mean line in the clean stack: Si 2p from that of the amorphous SiO₂ and O 1s from that of the amorphous Hf₀.₅Zr₀.₅O₂. A mean line is that of the layer's regular inner atoms, with their mean initial state and the mean screening of up to three of them. A shift's initial-state part is that of the core's Kohn–Sham level in the ground state, and its final-state part is the rest, which comes from how the hole is screened. Each binding energy is calculated as a difference from the same line in a gas, and put on an absolute scale by the measured Si 2p at 107.3 eV in SiH₄ (as given in Ozaki, arXiv:1607.05544, 2016) and O 1s at 539.9 eV in H₂O (as given in Huang, J. Chem. Theory Comput., 20, 7990, 2024). A shift uses no measured value. The valence edge of amorphous Hf₀.₅Zr₀.₅O₂ is its bulk's, at the layer's middle in the clean stack, in each functional's own bands, and a crystal's includes spin–orbit coupling. Its distance from this cell's last filled level is our DFT code's, with r²SCAN's for PBEsol. A measurement from the Fermi level is higher by that level's height over the edge. An IAO charge is an atom's charge in our DFT code's intrinsic atomic orbitals, in HSE06, without the hole. Atoms keep their numbers in the clean stack. A depth counts from the plane that divides two layers, which an interface's own atoms can lie on either side of. Interface 1 is amorphous Hf₀.₅Zr₀.₅O₂ under amorphous SiO₂. Interface 2 is amorphous Hf₀.₅Zr₀.₅O₂ over amorphous SiO₂. Added atoms follow the last. A change is an atom's binding energy with the defect, less its own in the clean stack. Places in Å count from the defect's centre, with z across the layers. In the model of the images the defect is three Gaussian charges of either sign, at that centre and 4 Å above and below it, which add up to its own and are fitted to the far atoms' levels. A size check is what a cell of twice the area, relaxed again, would add to a line's initial-state part, going by the potential at that atom in our DFT code's HSE06. The values don't include it.", "mean_lines_of_the_clean_stack": [{"line": "O 1s", "layer": "amorphous Hf₀.₅Zr₀.₅O₂", "inner_atoms": 40, "of_which_a_hole_counts_in_the_mean": 3, "shift_eV": "the zero", "O 1s binding energy from the valence edge of amorphous Hf₀.₅Zr₀.₅O₂, eV": {"HSE06": 527.39, "r²SCAN": 528.1, "PBEsol": 528.52}, "standard_deviation_of_their_initial_state_shifts_in_PBEsol_eV": 0.25, "slope_of_the_layer's_initial_state_shifts_along_z_in_PBEsol_eV_per_nm": -0.23, "part of the line that is screening by the other layers, in the continuum model, eV": 0.05}, {"line": "Si 2p", "layer": "amorphous SiO₂", "inner_atoms": 16, "of_which_a_hole_counts_in_the_mean": 3, "shift_eV": "the zero", "Si 2p binding energy from the valence edge of amorphous Hf₀.₅Zr₀.₅O₂, eV": {"HSE06": 100.14, "r²SCAN": 100.86, "PBEsol": 100.94}, "standard_deviation_of_their_initial_state_shifts_in_PBEsol_eV": 0.19, "slope_of_the_layer's_initial_state_shifts_along_z_in_PBEsol_eV_per_nm": -0.12, "part of the line that is screening by the other layers, in the continuum model, eV": -0.11}, {"line": "O 1s", "layer": "amorphous SiO₂", "inner_atoms": 34, "of_which_a_hole_counts_in_the_mean": 3, "shift_eV": {"HSE06": 1.87, "r²SCAN": 1.94, "PBEsol": 1.84}, "O 1s binding energy from the valence edge of amorphous Hf₀.₅Zr₀.₅O₂, eV": {"HSE06": 529.26, "r²SCAN": 530.05, "PBEsol": 530.36}, "standard_deviation_of_their_initial_state_shifts_in_PBEsol_eV": 0.18, "slope_of_the_layer's_initial_state_shifts_along_z_in_PBEsol_eV_per_nm": -0.12, "part of the line that is screening by the other layers, in the continuum model, eV": -0.1}], "the_same_atoms_in_the_clean_stack": [{"atom": "Si155", "place": "3.5 Å into the amorphous SiO₂ from interface 1", "bonds_angstrom": {"O192": 1.597, "O182": 1.608, "O200": 1.628, "O196": 1.651}, "iao_charge": 1.85, "Si 2p shift, eV": {"HSE06": 0.19, "r²SCAN": 0.19, "PBEsol": 0.19}, "parts_of_PBEsol's_shift_eV": {"initial_state": 0.26, "final_state": -0.07}}, {"atom": "Si134", "place": "1.9 Å into the amorphous SiO₂ from interface 1", "bonds_angstrom": {"O95": 1.602, "O58": 1.61, "O196": 1.617, "O83": 1.66}, "iao_charge": 1.81, "Si 2p shift, eV": {"HSE06": 0.34, "r²SCAN": 0.31, "PBEsol": 0.28}, "parts_of_PBEsol's_shift_eV": {"initial_state": 0.49, "final_state": -0.21}}, {"atom": "O180", "place": "1.0 Å into the amorphous Hf₀.₅Zr₀.₅O₂ from interface 1", "bonds_angstrom": {"Si153": 1.632, "Hf34": 2.186, "Zr23": 2.231}, "bond_angles_degrees": [100, 107, 135], "iao_charge": -0.86, "O 1s shift, eV": {"HSE06": 0.92, "r²SCAN": 0.93, "PBEsol": 0.86}, "parts_of_PBEsol's_shift_eV": {"initial_state": 0.2, "final_state": 0.66}}], "with_the_defect": [{"charge": "+2", "net_spin_moment_mu_B": 0, "Fermi levels at which our DFT code's HSE06 has it lowest of the charges that stayed at the defect, in eV over the valence edge of amorphous Hf₀.₅Zr₀.₅O₂ where that layer comes nearest, in a gap of 5.31 eV": [0.0, 2.87], "place": "3.1 Å into the amorphous SiO₂ from interface 1", "new_bonds_angstrom": {"Zr13–O70": 2.41, "Zr23–O71": 2.49, "Si134–O180": 1.73}, "broken_bonds_angstrom": {"Zr5–O170": 2.95, "Zr23–O83": 3.53, "Hf34–O180": 3.46, "Zr35–O43": 3.11}, "atoms_with_a_hole": [{"atom": "Si155", "which": "2.0 Å from the defect's centre", "place": "3.5 Å into the amorphous SiO₂ from interface 1", "bonds_angstrom": {"O192": 1.533, "O182": 1.55, "O200": 1.553}, "bond_angles_degrees": [119, 119, 121], "iao_charge": 1.94, "Si 2p shift, eV": {"HSE06": 2.36, "r²SCAN": 2.25, "PBEsol": 2.13}, "parts_of_PBEsol's_shift_eV": {"initial_state": 2.29, "final_state": -0.16}, "change_eV": {"HSE06": 2.17, "r²SCAN": 2.06, "PBEsol": 1.94}, "parts_of_PBEsol's_change_eV": {"initial_state": 2.03, "final_state": -0.09}}, {"atom": "Si134", "which": "2.1 Å from the defect's centre", "place": "1.6 Å into the amorphous SiO₂ from interface 1", "bonds_angstrom": {"O95": 1.574, "O83": 1.59, "O58": 1.629, "O180": 1.729}, "iao_charge": 1.79, "Si 2p shift, eV": {"HSE06": 0.85, "r²SCAN": 0.8, "PBEsol": 0.73}, "parts_of_PBEsol's_shift_eV": {"initial_state": 0.98, "final_state": -0.25}, "change_eV": {"HSE06": 0.52, "r²SCAN": 0.49, "PBEsol": 0.46}, "parts_of_PBEsol's_change_eV": {"initial_state": 0.5, "final_state": -0.04}}, {"atom": "O180", "which": "3.7 Å from the defect's centre", "place": "0.1 Å into the amorphous Hf₀.₅Zr₀.₅O₂ from interface 1", "bonds_angstrom": {"Si153": 1.702, "Si134": 1.729, "Zr23": 2.265}, "bond_angles_degrees": [85, 114, 115], "iao_charge": -0.89, "O 1s shift, eV": {"HSE06": 2.79, "r²SCAN": 2.78, "PBEsol": 2.57}, "parts_of_PBEsol's_shift_eV": {"initial_state": 1.51, "final_state": 1.06}, "change_eV": {"HSE06": 1.86, "r²SCAN": 1.84, "PBEsol": 1.71}, "parts_of_PBEsol's_change_eV": {"initial_state": 1.31, "final_state": 0.4}}], "near_atoms_angstrom": {"O83": [0.24, -0.72, -0.99], "O182": [-0.27, 1.12, 1.26], "Si155": [0.87, 1.78, 0.44], "Si134": [-1.26, -0.88, -1.49], "O58": [-2.05, 0.54, -1.46], "Si131": [1.34, -1.84, -1.48], "O192": [0.54, 2.52, -0.86], "Si121": [-0.73, 0.8, 2.8], "O76": [2.61, -1.4, -0.61], "O95": [-1.81, -2.26, -0.97], "O200": [2.29, 1.85, 1.05], "O93": [0.0, -0.52, 3.33], "O161": [0.22, 1.29, -3.12], "O111": [-1.8, -2.01, 2.13], "O61": [0.85, -3.33, -1.05], "Si126": [-0.03, 2.7, -2.4], "O51": [-3.58, -0.11, 0.48], "O180": [-1.57, -0.96, -3.19]}, "PBEsol's initial-state changes of the near atoms' lines, with no hole, eV": {"O83 1s": 0.55, "O182 1s": 2.16, "Si155 2p": 2.03, "Si134 2p": 0.5, "O58 1s": 0.48, "Si131 2p": 0.57, "O192 1s": 1.82, "Si121 2p": 1.19, "O76 1s": 0.53, "O95 1s": 0.54, "O200 1s": 1.91, "O93 1s": 0.91, "O161 1s": 0.74, "O111 1s": 0.69, "O61 1s": 0.49, "Si126 2p": 0.78, "O51 1s": 0.38}}, {"charge": "0", "net_spin_moment_mu_B": 0, "Fermi levels at which our DFT code's HSE06 has it lowest of the charges that stayed at the defect, in eV over the valence edge of amorphous Hf₀.₅Zr₀.₅O₂ where that layer comes nearest, in a gap of 5.31 eV": [2.89, 5.31], "place": "3.1 Å into the amorphous SiO₂ from interface 1", "new_bonds_angstrom": {"Si134–Si155": 2.58}, "atoms_with_a_hole": [{"atom": "Si155", "which": "1.4 Å from the defect's centre", "place": "3.4 Å into the amorphous SiO₂ from interface 1", "bonds_angstrom": {"O192": 1.605, "O182": 1.61, "O200": 1.649, "Si134": 2.576}, "iao_charge": 1.46, "Si 2p shift, eV": {"HSE06": -0.39, "r²SCAN": -0.45, "PBEsol": -0.37}, "parts_of_PBEsol's_shift_eV": {"initial_state": 0.3, "final_state": -0.67}, "change_eV": {"HSE06": -0.58, "r²SCAN": -0.64, "PBEsol": -0.57}, "parts_of_PBEsol's_change_eV": {"initial_state": 0.04, "final_state": -0.61}, "size_check_eV": -0.01}, {"atom": "Si134", "which": "1.4 Å from the defect's centre", "place": "2.0 Å into the amorphous SiO₂ from interface 1", "bonds_angstrom": {"O58": 1.626, "O95": 1.638, "O83": 1.679, "Si155": 2.576}, "iao_charge": 1.32, "Si 2p shift, eV": {"HSE06": -0.4, "r²SCAN": -0.47, "PBEsol": -0.4}, "parts_of_PBEsol's_shift_eV": {"initial_state": 0.39, "final_state": -0.79}, "change_eV": {"HSE06": -0.74, "r²SCAN": -0.79, "PBEsol": -0.68}, "parts_of_PBEsol's_change_eV": {"initial_state": -0.1, "final_state": -0.58}, "size_check_eV": -0.02}, {"atom": "O180", "which": "4.5 Å from the defect's centre", "place": "0.9 Å into the amorphous Hf₀.₅Zr₀.₅O₂ from interface 1", "bonds_angstrom": {"Si153": 1.635, "Hf34": 2.213, "Zr23": 2.215}, "bond_angles_degrees": [99, 107, 136], "iao_charge": -0.86, "O 1s shift, eV": {"HSE06": 0.9, "r²SCAN": 0.91, "PBEsol": 0.84}, "parts_of_PBEsol's_shift_eV": {"initial_state": 0.21, "final_state": 0.63}, "change_eV": {"HSE06": -0.03, "r²SCAN": -0.02, "PBEsol": -0.02}, "parts_of_PBEsol's_change_eV": {"initial_state": 0.01, "final_state": -0.03}, "size_check_eV": -0.02}], "near_atoms_angstrom": {"Si155": [0.48, 1.26, 0.28], "Si134": [-0.75, -0.56, -1.06], "O182": [-0.59, 1.58, 1.43], "O83": [0.33, -1.05, -2.25], "O58": [-1.74, 0.44, -1.87], "O200": [1.95, 1.4, 1.02], "O192": [0.43, 2.45, -0.8], "O95": [-1.6, -1.95, -0.89], "O76": [2.49, -1.53, -0.92], "Si121": [-0.94, 0.98, 2.87], "Si131": [1.41, -2.25, -1.91], "O93": [-0.04, -0.31, 3.26], "O111": [-1.71, -1.93, 2.1], "O51": [-3.59, -0.01, 0.4], "O161": [0.3, 1.58, -3.24], "Si126": [-0.03, 2.84, -2.29], "O61": [0.69, -3.43, -1.08], "O180": [-1.87, -1.04, -3.98]}, "PBEsol's initial-state changes of the near atoms' lines, with no hole, eV": {"Si155 2p": 0.04, "Si134 2p": -0.1, "O182 1s": 0.2, "O83 1s": 0.01, "O58 1s": -0.04, "O200 1s": 0.13, "O192 1s": 0.07, "O95 1s": -0.05, "O76 1s": 0.06, "Si121 2p": 0.08, "Si131 2p": 0.01, "O93 1s": 0.16, "O111 1s": 0.08, "O51 1s": 0.07, "O161 1s": -0.02, "Si126 2p": -0.03, "O61 1s": 0.0}}], "agreement_of_the_functionals_on_the_changes": {"margin": 0.1, "all methods": {"on_each_atom's_sign": {"agree": 5, "disagree": 0, "too_close_to_tell": 1}, "on_each_pair's_order": {"agree": 15, "disagree": 0}}, "r²SCAN against HSE06": {"on_each_atom's_sign": {"agree": 5, "disagree": 0, "too_close_to_tell": 1}, "on_each_pair's_order": {"agree": 15, "disagree": 0}, "mean_difference": -0.0433, "mean_absolute_difference_as_percent_of_the_mean_size": 4.7, "mean_absolute_difference_in_changes_between_atoms_as_percent_of_their_mean_size": 3.3}, "PBEsol against HSE06": {"on_each_atom's_sign": {"agree": 5, "disagree": 0, "too_close_to_tell": 1}, "on_each_pair's_order": {"agree": 15, "disagree": 0}, "mean_difference": -0.06, "mean_absolute_difference_as_percent_of_the_mean_size": 8.8, "mean_absolute_difference_in_changes_between_atoms_as_percent_of_their_mean_size": 8.9}}, "median minutes for one hole on 32 CPUs, with each functional starting from the last one's orbitals": {"PBEsol": 4.4, "r²SCAN": 4.6, "HSE06": 26.4}, "run_times": ["single points of the ground state in VASP, in PBEsol, then r²SCAN, then HSE06, 3 runs (224 to 225 atoms): 2,554 to 4,380 s each on 32 vCPUs (AMD EPYC, Intel Xeon).", "single points with a core hole in VASP, in PBEsol, then r²SCAN, then HSE06, 18 runs (224 to 225 atoms): 1,700 to 3,353 s each on 32 vCPUs (AMD EPYC, Intel Xeon).", "single points with a core hole in VASP, in PBEsol, then r²SCAN (224 atoms): 1,347 s on 32 vCPUs (AMD EPYC).", "single points with a core hole and no empty bands in VASP, from PBEsol's ground state, in PBEsol, then r²SCAN (224 atoms): 640 s on 32 vCPUs (AMD EPYC)."]}